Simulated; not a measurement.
{"formula": "Sr2ZnRhO5", "space_group": "Cmc2_1", "property": "effective masses", "method": {"name": "r²SCAN without spin–orbit coupling or phonons, as the bare bands' conductivity masses, averaged over each edge's carriers at 300 K", "program": "The DFT code and BoltzTraP2 26.3.1", "known_error": "We have no test on magnets or on bands as narrow as its electrons' and holes', whose masses depend strongly on the functional, and whose real carriers often hop as small polarons."}, "notes": ["A carrier's mass is the harmonic mean over directions.", "The distance to the next band is the least at one k-point, among the states within 0.1 eV of the edge.", "The masses are averaged over magnetic domains.", "A density-of-states mass is that of one band with both spins which would hold as many carriers.", "The moments are held in their order, which a real crystal may have lost at 300 K. Another order, even of nearly the same energy, can halve or double a heavy mass.", "Coordinates of k are in the reciprocal axes of the conventional cell.", "The remaining notes are on the crystal's structure and ground state.", "r²SCAN can choose the wrong magnetic order, or give one to a crystal that really has none."], "caution": "Some of these results are doubtful; see the notes after them.", "values": {"electron_mass_mₑ": 3.6, "electron_masses_by_direction_mₑ": {"along a": 1.4, "along c": 11, "along b": 40}, "electron_density_of_states_mass_mₑ": 6.5, "effective_density_of_conduction_states_at_300_K_per_cm3": 4.1e+20, "conduction_bottom_at": "near k = (0.26, 0.73, 0.46)", "distance_to_the_next_conduction_band_of_its_spin_eV": 0.0, "distance_to_the_conduction_bottom_of_the_other_spin_eV": 1.15, "hole_mass_mₑ": 3.2, "hole_masses_by_direction_mₑ": {"along a": 1.8, "along b": 3.9, "along c": 7.2}, "hole_density_of_states_mass_mₑ": 2.2, "effective_density_of_valence_states_at_300_K_per_cm3": 8.1e+19, "valence_top_at": "zone-boundary point k = (0, 1, 0)", "distance_to_the_next_valence_band_of_its_spin_eV": 0.0, "distance_to_the_valence_top_of_the_other_spin_eV": 0.11}, "structure": {"cell": {"a": 3.284, "b": 14.169, "c": 10.078}, "sites": [["Sr", "4a", 0, 0.1096, 0], ["Sr", "4a", 0, 0.1296, 0.3883], ["Zn", "4a", 0, 0.4575, 0.2273], ["Rh", "4a", 0, 0.2156, 0.6728], ["O", "4a", 0, 0.0712, 0.6399], ["O", "4a", 0, 0.2804, 0.0493], ["O", "4a", 0, 0.2997, 0.2965], ["O", "4a", 0, 0.3548, 0.6886], ["O", "4a", 0, 0.499, 0.4036]], "relaxed_in": "r²SCAN", "starting_structure": "a calculated one from the Alexandria database"}, "ground_state": {"method": "r²SCAN", "program": "dft", "energy_above_hull_meV_per_atom": 57, "magnetic_order": "ferromagnetic", "kind_of_order_is_decided_in_this_method": false}, "notes_on_the_results": {"notes": ["The gap of these bands, 0.16 eV, is well under HSE06's, 1.46, but HSE06 can overstate the gaps of such compounds, so either may be the nearer.", "The real crystal may be a metal, without these band edges.", "The remaining notes are on the crystal's structure and ground state.", "The magnetic order is undecided, since the lowest states are too close to rank with confidence.", "The gap depends on the order: in r²SCAN and on the same k-points, another state, with opposed spins and no net moment, has a gap that is 0.06 eV wider.", "A distortion to a lower symmetry strains the crystal by up to 0.5% and shifts atoms by up to 0.03 Å, which is averaged out in the structure that is given.", "Without a U, the gap in r²SCAN of a compound with moments on an open d shell can be several times too narrow.", "The ground state leaves out spin–orbit coupling, which is strong on Rh, and can change or remove the moments, and with them the order and any gap."]}, "run_times": {"this_property": ["r²SCAN single point with band energies, 6 runs (18 atoms, 180 k-points, spin-polarised): from 27 s (bands at 1 k-point) to 1.8 min (bands at 320 k-points) on 16 vCPUs (AMD EPYC), summing to 6.5 min.", "BoltzTraP2, band interpolation and Boltzmann transport (18 atoms, 7 bands, 599 irreducible k-points): 8 s on 4 vCPUs (Intel Xeon).", "Together these used 1.7 vCPU-hours."]}}